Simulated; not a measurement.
{"formula": "Mo2CoIr", "space_group": "Pmm2", "property": "orbital make-up of the electronic states", "method": {"name": "r²SCAN, with Löwdin's projections of the states", "program": "our DFT code", "known_error": "In our tests on 61 crystals, our DFT code and VASP agreed within 0.05 eV on a centre and 1 point on a share nine times in ten, but another choice of orbitals often changes a share by 10 to 60% of itself, and typically moves a centre by 0.1 eV, or by 0.3 for an early metal's d and 0.7 for a metal's p."}, "notes": ["Our DFT code projects the states on free atoms' orbitals, made orthogonal by Löwdin's method, and our own script averages over energy, so counts and shares are approximate.", "A shell's centre is the mean energy of the middle 80% of its filled states, over all its element's atoms, and its marks are the means around their 10% and 90% points. Its count includes its share of the bonds, so a formally empty shell has one too.", "Energies are from the Fermi level, and states are counted down to −12 eV, or −17 for Mo 4d. A shell may have gaps between its marks, so its centre is a mean and needn't be a level. Weight in a distant band can pull a mark far out, and the centre too.", "Densities of states are of both spins, and are converged to about 5%, except beside narrow peaks and in dips. Those at the Fermi level are averaged over about 0.1 eV, so beside a steep edge they take in its tail.", "The rest of the states lies in shells that aren't named, such as most elements' outer s, or in no orbital, as between the atoms. Most metals' empty p shells aren't projected on, so their neighbours' counts and shares take in part of that weight.", "These states are calculated without spin–orbit coupling, which would split Ir 5d.", "The remaining notes are on the crystal's structure and ground state.", "r²SCAN puts the magnetic metals Cr, Fe and Co too low in energy beside many of their compounds, so one that has been made can seem unstable, most of all where that element is among its competing phases.", "r²SCAN can give a metal moments that are too large, or that the real one lacks, and can choose the wrong order."], "values": {"filled_shells": {"Mo 4d": {"electrons_per_atom": 5.3, "centre_eV": -2.7, "lower_mark_eV": -5.4, "upper_mark_eV": -0.5}, "Co 3d": {"electrons_per_atom": 7.7, "centre_eV": -2.28, "lower_mark_eV": -4.1, "upper_mark_eV": -0.7}, "Ir 5d": {"electrons_per_atom": 7.8, "centre_eV": -3.63, "lower_mark_eV": -5.6, "upper_mark_eV": -1.1}}, "states_at_the_fermi_level_per_eV_per_atom": 0.78, "mean_states_per_eV_per_atom_in_ranges_from_the_fermi_level": {"−1.5 to 0 eV": 1.21, "−0.3 to 0 eV": 0.91, "0 to 0.3 eV": 0.65, "0 to 1.5 eV": 0.67}, "shares_at_the_fermi_level_percent": {"Mo 4d": 52, "Co 3d": 22, "Ir 5d": 14, "the rest": 12}, "states_at_the_fermi_level_per_eV_per_atom_of_its_element": {"Mo 4d": 0.82, "Co 3d": 0.7, "Ir 5d": 0.43}}, "structure": {"cell": {"a": 2.729, "b": 4.361, "c": 4.719}, "sites": [["Mo", "1a", 0, 0, 0], ["Mo", "1b", 0, 0.5, 0.3502], ["Co", "1c", 0.5, 0, 0.4858], ["Ir", "1d", 0.5, 0.5, 0.8351]], "relaxed_in": "r²SCAN", "starting_structure": "a calculated one from the Alexandria database"}, "ground_state": {"method": "r²SCAN", "program": "our DFT code", "energy_above_hull_meV_per_atom": 95, "magnetic_order": "antiferromagnetic"}, "notes_on_the_results": {"notes": ["Within 1.5 eV of the Fermi level the density of states, per eV and atom and averaged over about 0.1 eV, is highest (1.56) at −1.30 eV. Within 1.5 eV of the Fermi level it is lowest (0.53) at +0.60 eV."]}, "run_times": {"this_property": ["Our DFT code, r²SCAN single point with density of states (8 atoms, 448 k-points, 2,520-point k-mesh for the density of states, spin-polarised): 2.0 min on 16 vCPUs (Intel Xeon)."]}}